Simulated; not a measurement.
{"formula": "LaBO3", "space_group": "Pnma", "property": "effective masses", "method": {"name": "r²SCAN without spin–orbit coupling or phonons, as the bare bands' conductivity masses, averaged over each edge's carriers at 300 K", "program": "The DFT code and BoltzTraP2 26.3.1", "known_error": "We have no test on bands as narrow as its electrons', whose masses depend strongly on the functional, and whose real carriers often hop as small polarons, while in our tests the holes' masses of nine semiconductors were 13% off HSE06's."}, "notes": ["A carrier's mass is the harmonic mean over directions.", "The distance to the next band is the least at one k-point, among the states within 0.1 eV of the edge.", "Coordinates of k are in the reciprocal axes of the conventional cell.", "The remaining notes are on the crystal's structure and ground state.", "The gap in r²SCAN is typically 20 to 30% too narrow, by our tests."], "structure": {"cell": {"a": 5.868, "b": 5.116, "c": 8.261}, "sites": [["La", "4c", 0.2435, 0.25, 0.0845], ["B", "4c", 0.0826, 0.25, 0.7393], ["O", "4c", 0.096, 0.25, 0.5739], ["O", "8d", 0.0868, 0.0183, 0.8234]], "relaxed_in": "r²SCAN", "starting_structure": "a measured one from the Crystallography Open Database"}, "values": {"electron_mass_mₑ": 13, "electron_masses_by_direction_mₑ": {"along b": 7.2, "along c": 16, "along a": 36}, "electron_density_of_states_mass_mₑ": 12, "effective_density_of_conduction_states_at_300_K_per_cm3": 1e+21, "conduction_bottom_at": "Γ", "distance_to_the_next_conduction_band_eV": 0.0, "hole_mass_mₑ": 2.2, "hole_masses_by_direction_mₑ": {"along b": 1.0, "along c": 3.0, "along a": 29}, "hole_density_of_states_mass_mₑ": 6.2, "effective_density_of_valence_states_at_300_K_per_cm3": 3.9e+20, "valence_top_at": "near k = (0.42, 0, 0)", "distance_to_the_next_valence_band_eV": 0.0}, "ground_state": {"method": "r²SCAN", "program": "dft", "energy_above_hull_meV_per_atom": 0, "magnetic_order": "none"}, "run_times": {"this_property": ["r²SCAN single point with band energies, 5 runs (20 atoms, 36 k-points): from 6 s (bands at 52 k-points) to 25 s (bands at 251 k-points) on 16 vCPUs, summing to 76 s.", "r²SCAN single point with band energies (20 atoms, 36 k-points, bands at 1 k-point): 7 s on 4 vCPUs (AMD EPYC).", "BoltzTraP2, band interpolation and Boltzmann transport (20 atoms, 27 bands, 444 irreducible k-points): 11 s on 4 vCPUs (Intel Xeon).", "Together these used 21 vCPU-minutes."]}}